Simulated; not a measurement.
{"formula": "Rh4Zn2SnSi", "space_group": "P4/mmm", "property": "relaxed structure and formation energy", "method": {"name": "r²SCAN", "program": "dft", "known_error": "On alloys and other crystals with few anions or none in our tests, it missed measured formation enthalpies by 0.05 eV per atom and volumes by 1.5% on average. Its competing phases and elements may have used any of our builds. Put on one zero, their energies agreed within 0.13 meV per atom in nine of ten, but about one magnetic run in fifty ended in another state."}, "notes": ["A learned potential took the relaxation's first steps, and DFT finished it. No distortion of lower symmetry was looked for, except any that an order of spins or orbitals brings, so the crystal may be unstable against one.", "The values with spin–orbit coupling rest on a further run, with no atom moved. All the others leave it out.", "The hull is built from a list of measured and predicted phases of these elements, in the same method. Most of those were relaxed by a learned potential and then loosely by DFT, which in a few left the potential's cell as it was.", "In our tests the cohesive energies of 22 transition metals missed by 0.4 eV per atom on average, and a compound carries its elements' errors in proportion.", "The states at the Fermi level are averaged over about 0.1 eV.", "A label such as Zn1 counts that element's sites, in the structure's order.", "Our list of phases has no other structure of this formula, so none was compared.", "r²SCAN puts grey tin, the reference for Sn, about 0.1 eV per atom too far below white tin, the metal (against the real difference in Mehl et al., arXiv:2010.07168). So a metal's formation energy can be about 0.1 eV too high for each Sn atom, as our fit to measured intermetallics also finds, with a wide scatter. That changes its energy above the hull only where elemental Sn is a competing phase."], "values": {"formation_energy_eV_per_atom": -0.606, "energy_above_hull_meV_per_atom": 38, "cohesive_energy_eV_per_atom": 4.69, "band_gap_eV": 0.0, "states_at_fermi_level_per_eV_per_atom": 0.27, "unenhanced_sommerfeld_coefficient_mJ_per_K2_per_mol_of_atoms": 0.64, "density_g_per_cm3": 10.3, "volume_Å3_per_atom": 13.89, "magnetic_order": "none", "formation_energy_with_spin_orbit_eV_per_atom": -0.602, "band_gap_with_spin_orbit_eV": 0.0, "states_at_fermi_level_with_spin_orbit_per_eV_per_atom": 0.27, "dimensions_of_bonding": 3, "is_polar": false, "nearest_neighbours_Å": {"Rh–Si": 2.54, "Rh–Zn": 2.54, "Rh–Sn": 2.72}, "neighbours": {"Rh": "4 Zn (2 at 2.54 and 2 at 2.72 Å), 2 Si at 2.54 Å, 2 Sn at 2.72 Å and 5 Rh (4 at 2.93 and 1 at 2.96 Å)", "Zn1": "8 Rh at 2.54 Å and 4 Si at 2.93 Å", "Zn2": "8 Rh at 2.72 Å and 4 Sn at 2.93 Å", "Sn": "8 Rh at 2.72 Å and 4 Zn at 2.93 Å", "Si": "8 Rh at 2.54 Å and 4 Zn at 2.93 Å"}, "lowest_mixture_of_other_formulas": [{"formula": "Rh3Zn2Si", "space_group": "Cmmm", "share_of_atoms": 0.75, "formation_energy_eV_per_atom": -0.696, "structure_is_from": "Alexandria"}, {"formula": "RhSn", "space_group": "Pnma", "share_of_atoms": 0.25, "formation_energy_eV_per_atom": -0.488, "structure_is_by_analogy": true}], "energy_above_that_mixture_meV_per_atom": 38}, "structure": {"cell": {"a": 4.137, "c": 6.494}, "sites": [["Rh", "4i", 0, 0.5, 0.2277], ["Zn", "1a", 0, 0, 0], ["Zn", "1d", 0.5, 0.5, 0.5], ["Sn", "1b", 0, 0, 0.5], ["Si", "1c", 0.5, 0.5, 0]], "relaxed_in": "r²SCAN", "before_relaxation": {"source": "a calculated one from the Open Quantum Materials Database", "space_group": "P4/mmm", "cell": {"a": 4.18, "c": 6.562}, "sites": [["Rh", "4i", 0, 0.5, 0.2278], ["Zn", "1a", 0, 0, 0], ["Zn", "1d", 0.5, 0.5, 0.5], ["Sn", "1b", 0, 0, 0.5], ["Si", "1c", 0.5, 0.5, 0]]}}, "notes_on_the_results": {"notes": ["The formation energy is relative to fcc Rh, hcp Zn, grey Sn and diamond Si.", "The RhSn in the mixture lies 27 meV per atom below a measured form, which is in space group P2_13 (COD 1538742).", "No lower state came from starting with parallel spins.", "Its electrons could fill whole bands, but these overlap the next by at least 1.49 eV."]}, "run_times": {"relaxation_and_ground_state": ["The learned potential PET-MAD, first guess at the structure, which DFT may not use (8 atoms): 16 s on 4 vCPUs (AMD EPYC).", "r²SCAN single point, 5 runs (8 atoms): from 7 s (294 k-points, light settings) to 13 s (810 k-points) on 4 vCPUs (AMD EPYC), summing to 51 s.", "r²SCAN relaxation (8 atoms, 384 k-points, 6 steps): 18 s on 4 vCPUs (AMD EPYC).", "r²SCAN relaxation (8 atoms, 810 k-points, 4 steps): 10 s on 16 vCPUs (AMD EPYC).", "r²SCAN single point with band energies (8 atoms, 384 k-points, bands at 186 k-points): 14 s on 4 vCPUs (AMD EPYC).", "r²SCAN single point with density of states (8 atoms, 245 k-points, 1,960-point k-mesh for the density of states): 11 s on 4 vCPUs (AMD EPYC).", "r²SCAN+SOC single point with density of states (8 atoms, 245 k-points, 1,960-point k-mesh for the density of states): 24 s on 16 vCPUs (AMD EPYC).", "Together these used 16 vCPU-minutes."]}}